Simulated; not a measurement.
{"formula": "RuP4", "space_group": "P-1", "property": "effective masses", "method": {"name": "r²SCAN without spin–orbit coupling or phonons, as the bare bands' conductivity masses, averaged over each edge's carriers at 300 K", "program": "The DFT code and BoltzTraP2 26.3.1", "known_error": "We have no test on the edges of a gap that may lie between d levels, whose masses depend strongly on the functional."}, "notes": ["A carrier's mass is the harmonic mean over directions.", "The distance to the next band is the least at one k-point, among the states within 0.1 eV of the edge.", "Coordinates of k are in the reciprocal axes of the conventional cell.", "The remaining notes are on the crystal's structure and ground state.", "The gap in r²SCAN is typically 20 to 30% too narrow, by our tests."], "structure": {"cell": {"a": 4.732, "b": 7.17, "c": 7.548, "alpha": 111.1, "beta": 90.37, "gamma": 100.52}, "sites": [["Ru", "1a", 0, 0, 0], ["Ru", "2i", 0.0587, 0.6265, 0.3291], ["P", "2i", 0.1787, 0.1616, 0.7849], ["P", "2i", 0.2059, 0.7042, 0.876], ["P", "2i", 0.273, 0.4272, 0.4508], ["P", "2i", 0.3409, 0.914, 0.5625], ["P", "2i", 0.3912, 0.1691, 0.2316], ["P", "2i", 0.4016, 0.6318, 0.0993]], "relaxed_in": "r²SCAN", "starting_structure": "a measured one from the Crystallography Open Database"}, "values": {"electron_mass_mₑ": 0.54, "electron_masses_by_direction_mₑ": {"at 23° from the normal to the bc plane": 0.39, "at 34° from the normal to the ab plane": 0.53, "at 20° from b": 0.91}, "electron_density_of_states_mass_mₑ": 0.86, "effective_density_of_conduction_states_at_300_K_per_cm3": 2e+19, "conduction_bottom_at": "near k = (−0.18, 0.06, 0.36)", "distance_to_the_next_conduction_band_eV": 0.27, "hole_mass_mₑ": 0.73, "hole_masses_by_direction_mₑ": {"at 39° from b": 0.4, "at 29° from the normal to the ac plane": 1.1, "at 41° from c": 1.5}, "hole_density_of_states_mass_mₑ": 1.7, "effective_density_of_valence_states_at_300_K_per_cm3": 5.5e+19, "valence_top_at": "near k = (−0.23, 0.37, 0.23)", "distance_to_the_next_valence_band_eV": 0.21}, "ground_state": {"method": "r²SCAN", "program": "dft", "energy_above_hull_meV_per_atom": 0, "magnetic_order": "none"}, "run_times": {"this_property": ["r²SCAN single point with band energies, 5 runs (15 atoms, 45 k-points): from 6 s (bands at 128 k-points) to 29 s (bands at 320 k-points) on 16 vCPUs, summing to 81 s.", "r²SCAN single point with band energies (15 atoms, 45 k-points, bands at 2 k-points): 8 s on 4 vCPUs (AMD EPYC).", "BoltzTraP2, band interpolation and Boltzmann transport (15 atoms, 5 bands, 620 irreducible k-points): 11 s on 4 vCPUs (Intel Xeon).", "Together these used 23 vCPU-minutes."]}}